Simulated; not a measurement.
{"formula": "Ta4NbRu3", "space_group": "P4/mmm", "property": "orbital make-up of the electronic states", "method": {"name": "r²SCAN, with Löwdin's projections of the states", "program": "our DFT code", "known_error": "In our tests on 61 crystals, our DFT code and VASP agreed within 0.05 eV on a centre and 1 point on a share nine times in ten, but another choice of orbitals often changes a share by 10 to 60% of itself, and typically moves a centre by 0.1 eV, or by 0.3 for an early metal's d and 0.7 for a metal's p."}, "notes": ["Our DFT code projects the states on free atoms' orbitals, made orthogonal by Löwdin's method, and our own script averages over energy, so counts and shares are approximate.", "A shell's centre is the mean energy of the middle 80% of its filled states, over all its element's atoms, and its marks are the means around their 10% and 90% points. Its count includes its share of the bonds, so a formally empty shell has one too.", "Energies are from the Fermi level, and states are counted down to −12 eV, or −17 for Ta 5d and Nb 4d. A shell may have gaps between its marks, so its centre is a mean and needn't be a level. Weight in a distant band can pull a mark far out, and the centre too.", "Densities of states are of both spins, and are converged to about 5%, except beside narrow peaks and in dips. Those at the Fermi level are averaged over about 0.1 eV, so beside a steep edge they take in its tail.", "The rest of the states lies in shells that aren't named, such as most elements' outer s, or in no orbital, as between the atoms. Most metals' empty p shells aren't projected on, so their neighbours' counts and shares take in part of that weight.", "These states are calculated without spin–orbit coupling, which would split Ta 5d."], "structure": {"cell": {"a": 4.506, "c": 6.354}, "sites": [["Ta", "4i", 0, 0.5, 0.2491], ["Nb", "1a", 0, 0, 0], ["Ru", "1b", 0, 0, 0.5], ["Ru", "1c", 0.5, 0.5, 0], ["Ru", "1d", 0.5, 0.5, 0.5]], "relaxed_in": "r²SCAN", "starting_structure": "a calculated one from the Alexandria database"}, "values": {"filled_shells": {"Ta 5d": {"electrons_per_atom": 3.8, "centre_eV": -3.26, "lower_mark_eV": -5.3, "upper_mark_eV": -1.2}, "Nb 4d": {"electrons_per_atom": 4.6, "centre_eV": -2.4, "lower_mark_eV": -5.0, "upper_mark_eV": -0.8}, "Ru 4d": {"electrons_per_atom": 7.3, "centre_eV": -3.59, "lower_mark_eV": -5.3, "upper_mark_eV": -1.7}}, "states_at_the_fermi_level_per_eV_per_atom": 0.52, "mean_states_per_eV_per_atom_in_ranges_from_the_fermi_level": {"−1.5 to 0 eV": 0.51, "−0.3 to 0 eV": 0.37, "0 to 0.3 eV": 0.87, "0 to 1.5 eV": 1.22}, "shares_at_the_fermi_level_percent": {"Ta 5d": 43, "Ru 4d": 41, "Nb 4d": 7, "the rest": 9}, "states_at_the_fermi_level_per_eV_per_atom_of_its_element": {"Ta 5d": 0.45, "Nb 4d": 0.3, "Ru 4d": 0.57}}, "ground_state": {"method": "r²SCAN", "program": "our DFT code", "energy_above_hull_meV_per_atom": 8, "magnetic_order": "none"}, "notes_on_the_results": {"notes": ["Within 1.5 eV of the Fermi level the density of states, per eV and atom and averaged over about 0.1 eV, is highest (1.46) at +0.70 eV. Within 1.5 eV of the Fermi level it is lowest (0.22) at −0.40 eV."]}, "run_times": {"this_property": ["Our DFT code, r²SCAN single point with density of states (8 atoms, 384 k-points, 2,475-point k-mesh for the density of states): 15 s on 16 vCPUs (AMD EPYC)."]}}